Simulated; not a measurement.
{"film": "amorphous Ga–Zn oxide (Ga:Zn = 1:1)", "defect": "two H in an oxygen vacancy", "method": "Plane-wave PAW DFT in VASP 6.6.1, with the potentials In_d, Ga_d_GW, Zn, O and H, at 450 eV, in a periodic amorphous cell of about 72 metal atoms, made self-consistent at the one k-point (¼, ¼, ¼). Each run begins with a rough one in PBEsol, which in a charged cell gives a BRMIX warning, as it starts from neutral atoms. Every run is a single point at a structure that r²SCAN relaxed in our DFT code, in a cell that a learned potential had quenched. A defect's structure is a minimum from a search about one site. It needn't be the lowest there, nor its charge the stable one. The cell has one defect for about 100 O, and a uniform background cancels any charge. Its O are matched to the perfect film's by the least movement, which also names any vacant site, and a distance from the defect is from the nearest of that site and its H. r²SCAN and LAK are meta-GGAs, and HSE06 is a screened hybrid. A quadrupole coupling, as NMR sees it, is C_Q = eQV_zz/h, where V_zz is the largest principal value in size of the electric field gradient at the nucleus, with the atoms at rest and no spin. η is that tensor's asymmetry, from 0 to 1, and near 1 the sign of C_Q means little. Q is 2.85783 for ²H, −25.58 for ¹⁷O, 772 for ¹¹⁵In, 107 for ⁷¹Ga and 122 for ⁶⁷Zn, in mb (Pyykkö, Mol. Phys. 116, 1328, 2018), the last good to 8%. The cores are frozen, so their polarisation is left out. The atoms described are any H, any hydroxyl's O, the nearest metal to any H on metal and, where electrons are trapped, the nearby metal or pair of metals whose spheres gain most s electrons in r²SCAN. Beside an H, those must also match the metals that hold the electrons in our DFT code. If that leaves no O or no metal, the most changed one is added, which is that within 4 Å whose 1s level the defect moves most, up or down. In, Ga and Zn count as bonded to O within 2.65, 2.35 and 2.5 Å, and to H within 2.45, 2.2 and 2.25, and H to O within 1.3.", "film's_making": "The film is modelled by 8 cubic, periodic and stoichiometric cells of 162 atoms, with no surface and no hydrogen of their own. A learned potential cooled each from a melt, at 10 K/ps from 1,900 to 700 K, at no pressure. r²SCAN relaxed the cells to zero pressure, though a cube keeps a shear stress of about 1 GPa, and aged them: it put a vacancy (neutral, and +2) or a proton at each O, or a hydride beside each metal atom, relaxed, undid that and relaxed again, and kept any form that was over 0.04 eV lower with no O–O or metal–metal bond. A wider search can still find lower ones. A sputtered or ALD film isn't made so, and its structure may differ.", "known_errors": "Against PySCF's r²SCAN with all electrons in 11 small molecules, the gradients at In, Ga and Zn were on average 10 to 12% too small with the usual potentials, and 2 to 4% with semicore ones, which free the next s and p shells. With either they were about 4% too small at O, and 3% too large at H. In four cells of amorphous InGaZnO₄, semicore potentials raised In's by 10%, Ga's by 9% and Zn's by 4%. No value here is corrected for that. In five defects' cells with the usual potentials, a cutoff of 600 eV or four k-points moved an element's in r²SCAN by under 1% on average. No larger cell was tried, and no second code has repeated a film.", "lab_check": "Against seven measured couplings of Zn, Ga and O in crystalline oxides and hydroxides, r²SCAN's median miss was 20%, which misses our bar of 15%, LAK's 20% and HSE06's 18%. r²SCAN's were 20 to 26% too small at three Ga, 43% at the one Zn, and up to 17% too large at three O. With semicore potentials, which we tried afterwards, its median miss was 18%. We found none at In or H, or in a film.", "series": "Quadrupole couplings: pairs of H in oxygen vacancies in amorphous Ga–Zn oxide (Ga:Zn = 1:1)", "cell": {"name": "cell 4, site 72", "atoms_with_no_defect": "Ga36 Zn36 O90", "side_Å": 12.64, "film's_density_g/cm³": 5.17}, "charge": "0", "hydrogen_is": "two H on metals", "metals_about_the_vacant_site_in_the_perfect_film": "Ga2Zn", "atoms_within_4_Å_of_the_defect_or_described_below,_by_their_numbers_in_this_cell,_xyz_in_Å": "the vacant site: 0.29 -0.04 -0.25; H 161: 0.00 0.00 0.00; H 162: 1.72 -0.84 -1.07; Zn 39: 1.82 0.35 -2.12; Ga 13: -1.26 0.70 -0.71; Ga 19: 1.68 -0.83 0.79; Zn 62: -1.17 -1.17 1.56; O 142: 2.18 -2.55 0.56; O 120: 0.08 1.13 -2.38; O 98: -2.37 0.08 0.68; O 110: 0.62 -0.81 2.32; Zn 44: 3.60 -2.70 -0.78; O 124: 2.75 0.63 1.04; O 79: 4.53 -0.97 -0.72; Zn 42: 0.82 -3.48 -0.41; Ga 15: 4.05 0.70 -0.27; O 106: 3.24 1.69 -1.67; O 133: 3.03 -0.07 -3.73; O 73: -1.62 2.50 -0.89; O 109: 2.96 -2.93 -3.03; O 130: -2.26 -0.09 -2.15; O 138: -0.63 -3.01 1.02; O 159: -0.05 -3.49 -2.08; Ga 1: -0.89 -0.03 -3.45; O 128: 1.31 3.24 -0.07; O 157: 0.29 -1.25 -4.21; Zn 37: 1.03 -3.09 -3.67; Zn 68: 2.03 2.45 1.51; O 145: 0.74 2.11 2.96; Ga 9: 1.09 0.42 3.62; Ga 0: -0.51 3.10 -2.39; O 141: 2.66 -4.64 -1.05", "about_this_form": ["The film doesn't go back once this defect is undone, so its changes include a lasting rearrangement."], "nuclei": [{"nucleus": "²H of atom 161", "is": "an H on metal", "neighbours_(and_how_many_O_each_metal_has)": "Ga at 1.61 Å (4 O), Ga at 2.03 Å (3 O); nearest O at 2.47 and 2.53 Å; H at 2.19 Å", "C_Q_MHz": {"r²SCAN": 0.08, "LAK": 0.083, "HSE06": 0.082}, "η": {"r²SCAN": 0.15, "LAK": 0.15, "HSE06": 0.14}}, {"nucleus": "²H of atom 162", "is": "an H on metal", "neighbours_(and_how_many_O_each_metal_has)": "Zn at 1.59 Å (3 O), Ga at 1.87 Å (3 O); nearest O at 2.40 and 2.78 Å; H at 2.19 Å", "C_Q_MHz": {"r²SCAN": 0.07, "LAK": 0.073, "HSE06": 0.072}, "η": {"r²SCAN": 0.23, "LAK": 0.23, "HSE06": 0.25}}, {"nucleus": "¹⁷O of atom 128", "is": "the most changed O within 4 Å", "neighbours_(and_how_many_O_each_metal_has)": "Ga at 1.82 Å (4 O), Zn at 1.91 Å (4 O), Zn at 1.98 Å (4 O)", "from_the_defect_Å": 3.44, "in_the_perfect_film": "Ga at 1.84 Å (4 O), Zn at 1.98 Å (4 O), Zn at 2.02 Å (4 O), Zn at 2.32 Å (5 O)", "moved_from_there_Å": 0.19, "in_the_perfect_film_in_r²SCAN": {"C_Q_MHz": 3.71, "η": 0.57}, "C_Q_MHz": {"r²SCAN": 3.86, "LAK": 3.53, "HSE06": 4.02}, "η": {"r²SCAN": 0.79, "LAK": 0.85, "HSE06": 0.78}}, {"nucleus": "⁷¹Ga of atom 13", "is": "the nearest metal to an H on metal", "neighbours": "O at 1.85, 1.88, 1.92 and 2.19 Å; H at 1.61 Å; nearest metal Ga at 2.86 Å", "from_the_defect_Å": 1.61, "in_the_perfect_film": "O at 1.84, 1.85, 1.85 and 1.89 Å; nearest metal Zn at 2.84 Å", "moved_from_there_Å": 0.08, "in_the_perfect_film_in_r²SCAN": {"C_Q_MHz": -10.2, "η": 0.08}, "C_Q_MHz": {"r²SCAN": -17.4, "LAK": -17.3, "HSE06": -17.6}, "η": {"r²SCAN": 0.39, "LAK": 0.39, "HSE06": 0.4}}, {"nucleus": "⁶⁷Zn of atom 39", "is": "the nearest metal to an H on metal", "neighbours": "O at 1.92, 2.00 and 2.06 Å; H at 1.59 Å; nearest metal Ga at 2.83 Å", "from_the_defect_Å": 1.59, "in_the_perfect_film": "O at 1.92, 1.94, 1.97 and 2.02 Å; nearest metal Zn at 2.82 Å", "moved_from_there_Å": 1.44, "in_the_perfect_film_in_r²SCAN": {"C_Q_MHz": -19.8, "η": 0.71}, "C_Q_MHz": {"r²SCAN": 22.1, "LAK": 22.4, "HSE06": 22.6}, "η": {"r²SCAN": 0.17, "LAK": 0.16, "HSE06": 0.17}}], "other_atoms_within_4_Å": {"columns": "the atom (and its neighbours), its distance from the defect in Å, C_Q in MHz in the perfect film in r²SCAN, the same here in r²SCAN, LAK and HSE06, and η here in r²SCAN", "rows": ["Ga 19 (3 O and 2 H, was 4 O) 1.87 18.0 34.6 34.8 36.2 0.60", "Zn 62 (4 O) 2.27 19.2 -17.8 -18.1 -18.4 0.98", "O 142 (GaZn2) 2.40 3.80 3.34 3.13 3.42 0.85", "O 120 (Ga3Zn, was Ga2Zn) 2.44 -4.47 2.73 2.56 2.82 0.54", "O 98 (Ga2Zn) 2.47 4.62 4.23 3.92 4.41 0.45", "O 110 (Ga2Zn) 2.53 3.91 4.42 4.06 4.61 0.71", "Zn 44 (5 O) 2.66 16.5 23.1 23.6 23.5 0.55", "O 124 (Ga2Zn) 2.78 3.71 3.91 3.63 4.10 0.57", "O 79 (GaZn2) 2.84 4.31 4.38 -4.11 4.52 0.98", "Zn 42 (4 O) 2.87 -34.3 -36.4 37.1 -37.8 1.00", "Ga 15 (4 O) 2.91 -18.6 -16.1 -16.2 -16.9 0.53", "O 106 (Ga2Zn2) 3.02 2.75 -1.84 -1.74 -1.91 0.40", "O 133 (Ga3Zn, was Ga3) 3.06 5.11 2.23 2.06 2.35 0.91", "O 73 (Ga3) 3.11 5.08 5.07 4.79 5.22 0.47", "O 109 (Ga2Zn2) 3.12 3.17 3.43 3.31 3.48 0.79", "O 130 (Ga2Zn2) 3.12 3.00 -2.92 -2.77 -2.99 0.92", "O 138 (GaZn3) 3.24 1.70 1.64 1.57 1.70 0.59", "O 159 (GaZn2) 3.33 5.11 5.12 4.63 5.35 0.45", "Ga 1 (4 O) 3.41 19.1 23.4 23.3 24.1 0.53", "O 157 (Ga2Zn2) 3.47 3.09 3.00 -2.80 3.15 0.94", "Zn 37 (4 O) 3.50 12.5 14.0 14.3 14.5 0.56", "Zn 68 (4 O) 3.51 15.6 -16.6 -16.7 -17.2 0.54", "O 145 (Ga2Zn) 3.71 5.80 5.69 5.31 5.89 0.75", "Ga 9 (4 O) 3.80 9.5 -9.6 -9.7 -10.1 0.94", "Ga 0 (5 O) 3.89 -17.2 -24.9 -25.1 -25.9 0.68", "O 141 (Ga2Zn2) 3.92 3.64 -2.87 -2.70 -3.04 0.98"]}, "run_times": ["r²SCAN ground state, with core levels and field gradients, in VASP, 2 runs (162 to 163 atoms): 352 to 392 s each on 16 vCPUs (AMD EPYC, Intel Xeon).", "LAK ground state, with core levels and field gradients, in VASP (163 atoms): 481 s on 16 vCPUs (AMD EPYC).", "HSE06 ground state, with core levels and field gradients, in VASP (163 atoms): 4,093 s on 16 vCPUs (AMD EPYC)."]}